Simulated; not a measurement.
{"fragment": "Ti(CH3NCH2)(N(CH3)2)", "formula": "TiC4H11N2", "face": "C54-TiSi₂(111)", "about": "Part of a network of reactions for the thermal atomic layer deposition of TiSi2 on itself. The slab was cut from the crystal at rev-vdW-DF2's lattice (a = 4.805, b = 8.267, c = 8.541 Å), and is 6.9 Å thick, with its lowest 42% of atoms held and Si outermost. In rev-vdW-DF2 it had the lowest surface energy of 26 endings of 9 low-index faces that aren't polar, each in its smallest cell, at chemical potentials midway between those of the film's equilibria with its two neighbouring solids. In rev-vdW-DF2's tests of this slab with Cl, CO and an adatom, a finer k-mesh than the energies' moved an energy of adsorption by up to 0.01 eV (1.1%), a wider cell (where the site was the same) by 0.006 eV (0.5%), and more held layers by 0.04 eV (3.5%), where the percentages are of those energies' mean size. The film is taken to be this form of the crystal, though it may grow in another, or be amorphous.", "method": "Plane-wave PAW DFT. rev-vdW-DF2 made the structures and vibrations, from starts that learned potentials proposed, and r²SCAN+rVV10, optB88-vdW and RPBE are single points on those structures. optB88-vdW is close kin to rev-vdW-DF2, so their agreement shows little, and RPBE has no dispersion, so it binds large fragments too weakly. A star marks what is adsorbed. Each fragment is alone in its cell on a clean face, where a film that grows is crowded and rough. Energies are electronic, with no zero-point energy unless they say so. The slab is Ti24Si48, with its lowest 30 atoms held, in a cell of 1.36 nm² by 25 Å, with a dipole correction. Its k-mesh is 2×2 shifted for structures and 3×3 for energies, which are extrapolated from a Gaussian smearing of 0.2 eV. Each energy had a search for lower electronic states. rev-vdW-DF2's also tested for a magnet, and the other methods have spin only where it found one. Free molecules and solids were relaxed in rev-vdW-DF2 too, in cells and meshes of their own, and each method has one cutoff for them and the slab. Atoms count as bonded within 1.22 times the sum of their covalent radii plus 0.1 Å, and hollows of different stacking aren't told apart. Wavenumbers are with the slab held still, so by the reduced mass the stretch of a bond to one of its atoms is too low, by up to about half where that atom is much the lighter.", "search": "The learned potential PET-MAD relaxed 112 starts, which were made by docking it at random sites. It then tried 96 changes to the lowest. Another learned potential relaxed 144 more starts. DFT relaxed 5 of the proposed structures.", "known_errors": ["Against 9 binding energies of H, O and small molecules on Ru, Rh and Ir, derived from measurements, the mean absolute error was 0.33 eV (29% of the mean size) in rev-vdW-DF2, 0.49 (43%) in r²SCAN+rVV10, 0.33 (29%) in optB88-vdW and 0.29 (25%) in RPBE. In rev-vdW-DF2, all of them were too strong. RPBE's error is mostly that of NH₃ and two alkanes, which it binds too weakly or not at all. In rev-vdW-DF2, 7 differences between them of over 0.2 eV (0.61 on average) were 25% off, and 100% had the right sign. So rev-vdW-DF2 missed our pass mark (0.2 eV and 25%, with differences under 50% off and 85% right in sign). Trends between faces are barely tested. No measured case had a halogen, a precursor or a large ligand, or was on Mo or a compound.", "In all 26 whole reactions that were checked against tabulated enthalpies (of metal halides, carbonyls and RuO₄), all four methods put the way from the gaseous precursor to the film too far uphill, by a mean 1.6 to 1.9 eV a molecule (47% to 57% of the mean size). Their spread doesn't show this error, and how it's shared among the steps is unknown.", "A random 75 early fragments were searched again, about three times as hard and from another seed. In rev-vdW-DF2 that found a state over 0.1 eV lower (3% of a mean formation energy) in 6 of them, by at most 0.8 eV. The larger ones among them had had about 50 to 65 starts on PET-MAD, where later ones have 112."], "formation_energy_eV": {"reaction": "Ti(solid) + 4 CH4(g) + 2 NH3(g) → Ti(CH3NCH2)(N(CH3)2)* + 5.5 H2(g)", "rev-vdW-DF2": 1.84, "r²SCAN+rVV10": 2.27, "optB88-vdW": 1.74, "RPBE": 3.91, "range": "2.17 eV, 89% of their mean size (0.53 eV without RPBE)", "signs": "agree"}, "in_rev-vdW-DF2": {"bonded": "Ti to 4 Si and 2 Ti; C to 1 Ti; N to 1 Si (×2)", "bonds_to_the_slab_Å": {"Ti1–Si(s)": [2.65, 2.65, 2.7, 2.76], "Ti1–Ti(s)": [2.71, 2.89], "C2–Ti(s)": [2.47], "N5–Si(s)": [1.83], "N14–Si(s)": [1.91]}, "own_bonds_Å": {"Ti1–C2": 2.16, "Ti1–N5": 2.18, "C2–N5": 1.44, "N5–C6": 1.46, "Ti1–N14": 2.19, "C10–N14": 1.48, "N14–C15": 1.48}, "bader_charge_e": -0.63, "bader_charges_e": {"Ti1": 1.27, "C2": -0.13, "N5": -1.42, "C6": 0.33, "C10": 0.29, "N14": -1.37, "C15": 0.29}, "work_function_eV": {"clean": 4.68, "with_it": 3.66}, "d_band_centre_of_the_bonded_atoms_when_clean_eV": 1.08, "largest_move_of_a_slab_atom_Å": 0.47, "poses_and_their_eV_above_it_on_the_structures_mesh": [["Ti to 4 Si and 2 Ti; C to 1 Ti; N to 1 Si (×2)", 0.0], ["Ti to 3 Si and 2 Ti; C to 1 Si; N to 1 Si", 0.05], ["Ti to 4 Si and 2 Ti; C to 1 Si; N to 1 Si", 0.11], ["Ti to 4 Si and 1 Ti; C to 1 Si; N to 1 Si", 0.15], ["Ti to 4 Si and 1 Ti; C to 1 Si", 0.33]], "structure_Å": "Ti1 0.00 0.00 0.72; C2 1.93 -0.51 1.54; H3 1.95 0.26 2.34; H4 2.98 -0.81 1.32; N5 1.01 -1.59 1.81; C6 0.76 -2.08 3.17; H7 -0.10 -2.76 3.15; H8 1.64 -2.63 3.55; H9 0.55 -1.24 3.85; C10 -2.48 0.10 2.63; H11 -3.33 0.67 3.04; H12 -2.88 -0.68 1.96; H13 -1.96 -0.40 3.47; N14 -1.56 0.98 1.90; C15 -1.04 2.03 2.81; H16 -0.37 2.71 2.27; H17 -0.48 1.57 3.65; H18 -1.87 2.61 3.25; Ti(s) -0.56 0.40 -1.91; Ti(s) 2.38 -0.41 -0.88; Si(s) 1.29 1.94 -0.53; Si(s) -1.38 -1.89 -0.62; Si(s) -2.15 1.65 0.21; Si(s) 0.88 -2.44 0.20"}, "run_times": ["a search for a fragment's poses with the learned potential PET-MAD (90 atoms): 840 s on 16 vCPUs (AMD EPYC).", "relaxations with a learned potential, and not DFT (90 atoms): 17 s on one shared H100.", "rev-vdW-DF2 relaxation of a slab, 6 runs (72 to 90 atoms): 25 to 611 s each on 16 vCPUs (AMD EPYC).", "rev-vdW-DF2 single point on a slab, with a search for lower electronic states, 4 runs (72 to 90 atoms): 14 to 441 s each on 16 vCPUs (AMD EPYC).", "r²SCAN+rVV10 single point on a slab, with a search for lower electronic states, 2 runs (72 to 90 atoms): 85 to 177 s each on 16 vCPUs (AMD EPYC).", "optB88-vdW single point on a slab, with a search for lower electronic states, 2 runs (72 to 90 atoms): 27 to 74 s each on 16 vCPUs (AMD EPYC).", "RPBE single point on a slab, with a search for lower electronic states, 2 runs (72 to 90 atoms): 19 to 35 s each on 16 vCPUs (AMD EPYC).", "rev-vdW-DF2 force constants of an adsorbate by finite differences in the DFT code, 3 runs (90 atoms): 588 to 646 s each on 16 vCPUs (AMD EPYC)."]}